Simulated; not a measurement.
{"formula": "TiS2", "space_group": "R-3m", "property": "point defect", "of": {"defect": "Cl on S's site"}, "method": {"name": "HSE06 supercell at one k-point, with the atoms held where r²SCAN+rVV10 left them after a search in PBEsol, and corrected for its size", "program": "VASP 6.6.1, with our DFT code for the band gap and the permittivities, and pydefect 0.10.1 for the correction", "known_error": "Twenty donors' levels were 0.13 eV from measured ones on average, but the eight deeper than 0.1 eV were 0.3 off and the worst 1.2."}, "notes": ["Charges from +1 to −1 were calculated, in a supercell of 48 atoms whose images lie 10.1 Å apart. There, at one mean-value k-point, away from Γ, VASP relaxed eight defect structures with PBEsol, and then, with r²SCAN+rVV10, the best at each charge that the defect held. A relaxation stops, often at its first step in the second functional, once it is predicted to gain under 4 meV more in the first or 8 meV in the second, and that gain is counted. One that runs out of steps may have up to 50 meV left. The size correction (after Kumagai and Oba) uses a static permittivity of 6 to 130 by axis.", "Only the nearest neighbours are listed, so longer bonds may be left out.", "A shallow level's depth isn't the hybrid's own, since the model takes its mass and permittivity from the study in r²SCAN."], "caution": "Some of these results are doubtful; see the notes after them.", "values": {"host_band_gap_eV": 0.66, "stable_charges": [1, 0], "transition_levels": [{"charges": "+1/0", "above_valence_band_eV": 0.66, "below_conduction_band_eV": 0.0, "kind": "shallow donor"}]}, "structure": {"cell": {"a": 3.41, "c": 18.91}, "sites": [["Ti", "3a", 0, 0, 0], ["S", "6c", 0, 0, 0.4076]], "relaxed_in": "r²SCAN+rVV10", "starting_structure": "a calculated one from the Materials Project"}, "ground_state": {"method": "r²SCAN+rVV10", "program": "our DFT code", "energy_above_hull_meV_per_atom": 27, "magnetic_order": "none"}, "notes_on_the_results": {"notes": ["VASP then ran HSE06 on two of the defect's structures and on the perfect cell, with the atoms held. Those are the states that were stable in r²SCAN or might become so, and the hybrid hasn't tested any other charge. The valence-band top is the perfect cell's highest level, moved by r²SCAN's step from its k-point to the true top, and the gap of 0.7 eV is HSE06's by our DFT code.", "As the Fermi level rises through the gap, the defect's charge goes from +1 to 0. (+1/0) is shallow: no deeper state of its electron was found, and a hydrogen-like model with a calculated band mass of 0.65 free-electron masses binds it by under 0.01 eV. No negative state was found to be stable in the gap.", "Counting from the valence-band top, the study from r²SCAN+rVV10's energies, in the same gap, has (+1/0) shallow, under 0.01 eV from the conduction-band bottom by a hydrogen-like model.", "At a charge of +1, it has 3 Ti at 2.55 to 2.58 Å, where S had 3 Ti at 2.42 Å.", "In HSE06 some of the charge is in a band at a charge of 0, so that state is left out.", "At a charge of −1 the extra electrons spread widely from each of the search's usual starting structures that settled in PBEsol, whose conduction band lies too low. So four distorted starting structures were relaxed again at a k-point where that band lies 0.18 eV higher. None gave a settled structure with those electrons localised in the gap. A DX centre isn't ruled out.", "These further numbers aren't settled. A state at a charge of 0 isn't counted, since some of the charge is in a band. If it is counted, then by HSE06's own states, at +1 and 0, (+1/0) lies 0.03 eV inside the conduction band. The energy of so spread an electron depends on the cell. At its one k-point, the perfect crystal's lowest empty level lies 0.21 eV above the conduction-band bottom, and the electron gains up to 0.13 eV by exchange with itself.", "The remaining notes are on the crystal's structure and ground state.", "The crystal's relaxation moved far from the starting structure.", "The crystal lies 27 meV per atom above another structure of this formula, one from the Materials Project in space group P-3m1.", "In r²SCAN+rVV10, a gap as narrow as this crystal's is often half the real one, or less."]}, "run_times": {"this_property": ["Our DFT code, r²SCAN single point, 2 runs (3 atoms): 5 s (196 k-points) and 6 s (722 k-points) on 4 vCPUs (AMD EPYC).", "Our DFT code, r²SCAN single point with band energies, 3 runs (3 atoms, 432 k-points): from 5 s (bands at 8 k-points) to 7 s (bands at 214 k-points) on 4 vCPUs (AMD EPYC), summing to 17 s.", "Our DFT code, HSE06 single point with band energies (3 atoms, 256 k-points, bands at 1 k-point): 15 s on 16 vCPUs (AMD EPYC).", "Our DFT code, HSE06 single point (3 atoms, 256 k-points): 9 s on 16 vCPUs (AMD EPYC).", "Our DFT code, r²SCAN DFPT Γ-point phonons, permittivity and Born charges with their ground state (3 atoms, 722 k-points, 3,136-point k-mesh for the density and further k-points of its own for the field's response): 26 s on 16 vCPUs (AMD EPYC).", "pydefect, finite-size charge corrections, 8 runs: 2 to 4 s each on 4 vCPUs (AMD EPYC), summing to 28 s.", "Its runs, timed or not, include those on the perfect crystal, and the semilocal search for the defect's structures."]}}